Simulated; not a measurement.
{"formula": "NaDySe2", "space_group": "R-3m", "property": "Seebeck coefficient against doping and temperature", "of": {"carriers": "electrons"}, "method": {"name": "Boltzmann equation at a constant relaxation time, on HSE06's bands without spin–orbit coupling, as our own script fitted them to its levels and r²SCAN's", "program": "Our DFT code and BoltzTraP2 26.3.1", "known_error": "In our only tests with gaps over 1 eV in r²SCAN, on three oxides and TiCoSb, whose gaps reach 2.2 eV, it fell short of all 14 measured coefficients, typically by a third. Those tests were with spin–orbit coupling."}, "notes": ["BoltzTraP2 interpolated the bands from 278 k-points that symmetry leaves distinct, and misses further points near the edges by about 3 meV.", "Each mass is that of one parabolic band with as many electrons and the same conductivity or Seebeck coefficient.", "The values without an axis are for grains of all orientations side by side.", "While one sign of carrier conducts, the coefficient depends on how the relaxation time changes with energy, and not on its length. The second set of values has scattering in proportion to the density of states, which in doped crystals missed measurements by more, nearly always falling short, and sometimes had the wrong sign.", "The highest power factor is sought among the dopings of 10¹⁷ to 10²¹ per cm³ that give the coefficient the carriers' own sign, and leave the Fermi level within 0.5 eV of the gap.", "Doping only moves the Fermi level in the static crystal's bands, which is crude at 10²¹ per cm³. Phonon drag and polarons are left out, and whether the crystal can be so doped or so heated isn't calculated.", "The remaining notes are on the crystal's structure and ground state.", "Dy is calculated as trivalent, with its 4f electrons held in the core, so their moment and levels are left out. Its PAW file is pslibrary's, regenerated with an added f projector that was set by agreement with VASP.", "The gap in r²SCAN+rVV10 is usually too narrow, but the 4f levels that are left out, above all Pr's and Tb's, can really lie inside a wide gap, and make the real one narrower still."], "caution": "Some of these results are doubtful; see the notes after them.", "values": {"net_doping_per_cm3": [1e+18, 1e+19, 1e+20, 1e+21], "seebeck_coefficient_microvolt_per_K": {"300 K": [-519, -323, -143, -38], "600 K": [-610, -413, -222, -76], "900 K": [-665, -468, -273, -110]}, "seebeck_coefficient_with_scattering_by_density_of_states_microvolt_per_K": {"300 K": [-468, -274, -105, -19], "600 K": [-559, -362, -174, -41], "900 K": [-611, -413, -220, -64]}, "seebeck_coefficient_by_axis_microvolt_per_K": {"a": {"300 K": [-520, -324, -144, -40], "600 K": [-612, -415, -224, -79], "900 K": [-669, -471, -277, -115]}, "c": {"300 K": [-517, -320, -140, -33], "600 K": [-604, -407, -215, -64], "900 K": [-653, -455, -260, -88]}}, "conductivity_over_relaxation_time_1e18_per_ohm_m_s": {"300 K": [0.06, 0.6, 5.9, 52], "600 K": [0.058, 0.58, 5.7, 51], "900 K": [0.055, 0.55, 5.5, 50]}, "conductivity_over_relaxation_time_by_axis_1e18_per_ohm_m_s": {"a": {"300 K": [0.068, 0.68, 6.7, 60], "600 K": [0.066, 0.65, 6.5, 60], "900 K": [0.063, 0.63, 6.3, 59]}, "c": {"300 K": [0.045, 0.45, 4.4, 35], "600 K": [0.042, 0.42, 4.1, 33], "900 K": [0.039, 0.39, 3.8, 31]}}, "fermi_level_above_the_conduction_band_bottom_eV": {"300 K": [-0.09, -0.03, 0.05, 0.27], "600 K": [-0.24, -0.12, 0.02, 0.26], "900 K": [-0.41, -0.23, -0.04, 0.25]}, "conductivity_mass_in_electron_masses": {"300 K": [0.47, 0.47, 0.48, 0.54], "600 K": [0.49, 0.49, 0.5, 0.55], "900 K": [0.51, 0.51, 0.52, 0.57]}, "seebeck_mass_in_electron_masses": {"300 K": [1.2, 1.2, 1.2, 1.3], "600 K": [1.2, 1.2, 1.2, 1.3], "900 K": [1.3, 1.3, 1.3, 1.3]}, "highest_power_factor_over_relaxation_time_1e10_W_per_m_K2_s": {"300 K": 12, "600 K": 33, "900 K": 61}, "doping_at_that_power_factor_per_cm3": {"300 K": 1e+20, "600 K": 3e+20, "900 K": 7e+20}, "seebeck_coefficient_at_that_power_factor_microvolt_per_K": {"300 K": -133, "600 K": -133, "900 K": -132}, "gap_of_these_bands_eV": 2.62}, "structure": {"cell": {"a": 4.103, "c": 20.584}, "sites": [["Na", "3a", 0, 0, 0], ["Dy", "3b", 0, 0, 0.5], ["Se", "6c", 0, 0, 0.2442]], "relaxed_in": "r²SCAN+rVV10", "starting_structure": "a calculated one from the Materials Project"}, "ground_state": {"method": "r²SCAN+rVV10", "program": "our DFT code", "energy_above_hull_meV_per_atom": 0, "magnetic_order_without_4f_moments": "none"}, "notes_on_the_results": {"notes": ["The bands are r²SCAN's, corrected by a fit to HSE06's own levels at 58 k-points. Near the edges the fit misses a point that is left out of it by about 1 meV, on average.", "The bands have a gap of 2.62 eV, against a gap of 2.20 eV in r²SCAN. The 4f electrons of Dy are held in the core. That leaves out their moments, which would scatter the carriers, and their levels, which may lie in the gap and trap them.", "Within 0.3 eV of their bottom, the conduction bands have minima at the zone-boundary point k = (0, 0.5, 1) (3 valleys). Here k is in the reciprocal axes of the conventional cell. Valleys with a barrier of under 15 meV between them count as one.", "These bands leave out spin–orbit coupling, which our DFT code can't give with the PAW files that we made to hold 4f in the core. It would change the coefficient wherever it splits or moves a band's edge. In VASP's r²SCAN, the bands have a gap of 2.06 eV with it, and a gap of 2.22 eV without."]}, "run_times": {"this_property": ["Our DFT code, r²SCAN single point, 2 runs (4 atoms): 6 s (108 k-points) and 8 s (400 k-points) on 4 vCPUs (AMD EPYC).", "Our DFT code, r²SCAN single point with band energies, 7 runs (4 atoms, 108 k-points): from 5 s (bands at 8 k-points) to 12 s (bands at 114 k-points) on 4 vCPUs, summing to 54 s.", "Gaussian-process model of a hybrid's correction to the bands, 3 runs: 1 to 2 s each on 4 vCPUs (Intel Xeon), summing to 5 s.", "Our DFT code, HSE06 single point with band energies, 2 runs (4 atoms, 50 k-points, light settings): 30 s (bands at 20 k-points) and 57 s (bands at 28 k-points) on 16 vCPUs (Intel Xeon).", "BoltzTraP2, band interpolation and Boltzmann transport (4 atoms, 4 bands, 278 irreducible k-points): 5 s on 4 vCPUs (Intel Xeon).", "BoltzTraP2, band interpolation and search for valleys (4 atoms, 4 bands, 278 irreducible k-points): 3 s on 4 vCPUs (Intel Xeon).", "Together these used 29 vCPU-minutes."]}}